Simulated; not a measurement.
{"formula": "Zr3TiS8", "space_group": "R-3m", "property": "large polarons", "method": {"name": "r²SCAN+rVV10, by Fröhlich's model and Feynman's solution of it, from the band masses, the Born charges and the vibrations at Γ, with the response to a field in r²SCAN", "program": "dft", "known_error": "In our tests on six simple semiconductors and halides, the electrons' coupling lay within 20% of the value that follows from measurements in five (listed by Devreese, arXiv:cond-mat/0004497) and was half of it in CuCl (whose measured phonon we took from memory), and holes, edges of d or f bands and compounds of Pb, Bi or Po weren't tested."}, "notes": ["Masses are in electron masses, at the polar phonons' energy from each band edge, and α is the Fröhlich coupling. The model leaves out short-range forces, which can trap a carrier whatever its α.", "Here k is in the reciprocal vectors of the cell that is given."], "caution": "Some of these results are doubtful; see the notes after them.", "values": {"electron_frohlich_coupling": 1.53, "electron_polaron_binding_meV": 53, "electron_polaron_mass_m_e": 0.8, "hole_frohlich_coupling": 1.74, "hole_polaron_binding_meV": 63, "hole_polaron_mass_m_e": 1.2, "mean_longitudinal_polar_phonon_meV": 35}, "structure": {"cell": {"a": 7.235, "c": 17.923}, "sites": [["Zr", "9d", 0.5, 0, 0.5], ["Ti", "3b", 0, 0, 0.5], ["S", "6c", 0, 0, 0.2482], ["S", "18h", 0.16, 0.84, 0.5792]], "relaxed_in": "r²SCAN+rVV10", "starting_structure": "a calculated one from the Alexandria database"}, "ground_state": {"method": "r²SCAN+rVV10", "program": "dft", "energy_above_hull_meV_per_atom": 26, "magnetic_order": "none"}, "notes_on_the_results": {"notes": ["ε∞ is 8.93 and ε₀ is 58.3, and 1/ε∞ − 1/ε₀, as a mean over directions, is 0.0928. The longitudinal polar modes that screen most lie between 23 and 44 meV.", "Electrons, at Γ: the conductivity mass is 0.60, and α uses ⟨√m⟩² = 0.63. Summed over the polar modes, α is 1.53, and with a mean phonon of 34 meV the length √(ħ/2mω) is 13.4 Å. The polaron is bound by 52.6 meV, and its mass is 0.80.", "Holes, at a point near k = (0.14, 0.12, 0): the conductivity mass is 0.76, and α uses ⟨√m⟩² = 0.94. Summed over the polar modes, α is 1.74, and with a mean phonon of 36 meV the length √(ħ/2mω) is 10.7 Å. The polaron is bound by 63.5 meV, and its mass is 1.2. With the band's anisotropy, the coupling is taken to add to the polaron's mass as α = 2.32 would in a round band. By direction and band, the masses run from about 0.38 to 3.9 or more, so one mass stands for them only roughly.", "With so narrow a calculated gap, ε∞ and a light band's mass can be far off, and the polarons' values with them.", "The remaining notes are on the crystal's structure and ground state.", "The crystal's relaxation began in space group C2/m with 12 atoms in the primitive cell, and ended within 0.03 Å of the higher symmetry of space group R-3m.", "At its size, the gap in r²SCAN+rVV10 is typically 20 to 40% too narrow, by our tests, and can be under half the real one."]}, "run_times": {"this_property": ["r²SCAN+rVV10 finite-difference Γ-point phonons with their ground state (12 atoms, 100 k-points): 16 min on 16 vCPUs (Intel Xeon).", "r²SCAN DFPT permittivity and Born charges with their ground state (12 atoms, 100 k-points, 480-point k-mesh for the field's response in a reduced basis, 1,120-point k-mesh for the sum of the electric susceptibility): 7.2 min on 16 vCPUs (AMD EPYC).", "r²SCAN+rVV10 single point with band energies, 4 runs (12 atoms, 100 k-points): from 8 s (bands at 24 k-points) to 19 s (bands at 393 k-points) on 16 vCPUs (Intel Xeon), summing to 48 s.", "r²SCAN+rVV10 single point with band energies (12 atoms, 100 k-points, bands at 1 k-point): 25 s on 4 vCPUs (Intel Xeon).", "Together these used 6.4 vCPU-hours."]}}